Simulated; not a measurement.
{"title": "A matched pair for the selective deposition of B-doped Si or SiGe: B₂H₆, with no inhibitor, on bare Si and on dried SiO₂", "precursor": "B₂H₆ [diborane]", "series": ["Selective deposition: each precursor, with no inhibitor, on two surfaces. The first is bare Si(100), with buckled dimers (p(2×2)), and the second is dried amorphous SiO₂, with strained, exposed Si and 1.4 free OH per nm²", "Selective deposition: B₂H₆ [diborane], with no inhibitor, on two surfaces. The first is bare Si(100), with buckled dimers (p(2×2)), and the second is each member in turn"], "method": "Plane-wave PAW DFT, on periodic slabs. Learned potentials quenched any glass and proposed the poses and paths, and r²SCAN+rVV10 refined the lowest, so it gives the structures, bond lengths and charges. The other functionals' energies are single points on those structures, with hybrids only where the slab has a gap. A lower pose or path may exist, and only a few sorts of first reaction were searched.", "known_errors": "Such calculations failed our test of whether they predict a measured selectivity. A kinetic rule, which we fixed beforehand, turned their energies into a call of growth on one surface, on the other, or with no selectivity. It was right for 22 of 50 published cases (44%), where always saying “no selectivity” is right for 25. Of the 25 selective cases it got 6 and had 3 backwards, and it called 9 of the other 25 selective. Where all the functionals agreed it was right for 19 of 38. On 24 further cases it got 11, as does that same guess. This tests the slabs, the energies and that rule together, and says nothing of any one energy's accuracy. The simpler comparisons of rates that are given here weren't tested themselves, and neither they nor the methods' agreement should be read as a forecast of whether or where a film grows. Each surface is one small, ideal patch, which is taken to stay as it is. A rate is that of the most reactive site that was found, however scarce, so a face with few such sites can seem as reactive as one with many. Steps, grain boundaries, dirt, later reactions, the precursor's decomposition in the gas and the growth of nuclei are left out, so a ratio of first steps' rates isn't a film's selectivity. This method's transition states missed our check against measurements: r²SCAN+rVV10 put 18 of 19, mostly of small molecules on silicon and metals, lower against the gas than experiments do, and was off by 0.38 eV on average (76% of their mean size, or 3.7 decades in a rate at 250 °C), and rev-vdW-DF2 by 0.30 eV (59%). A second check judged r²SCAN+rVV10's mean errors by pass marks that we fixed beforehand. Its measurements are mostly of small molecules, and its desorptions mostly of weakly bound ones, near 200 K. The 55 free-energy barriers to desorption from metals were 22% off, mostly too high, which passes, but is no better than guessing one value for all (rev-vdW-DF2 was 30% off, mostly too low, and misses). Without Au and Ag r²SCAN+rVV10's error is 32%, which would miss. The 31 on bare oxides and graphite were 18% off, which passes (rev-vdW-DF2 was 29% off, and misses). The 20 prefactors of desorption were 1.5 decades off, mostly too high, which only just passes, but is no better than guessing one value for all. The 16 free-energy barriers to a first reaction on metals were 26% off, mostly too low, which misses (rev-vdW-DF2 was 26% off, mostly too low, and misses). The 14 free-energy barriers to a layer's decomposition on metals were 51% off, mostly too high, which misses, and is no better than guessing one value for all (rev-vdW-DF2 was 50% off, and misses). The worst was four times too high, in a perfect layer that left its fragments no free site, and 3 more layers gave no value. The 10 chances that a precursor reacts at a collision were 4.2 decades off, too high in 8, which misses, and is no better than guessing one value for all (rev-vdW-DF2 was 4.0 decades off, too high in 8, and misses). About half of those references are our estimates from the dose that saturates a face, whereas the calculation is for its best site. The 12 chances that H₂ or CH₄ reacts at a collision with a metal were 1.6 decades off, too high in 12, which passes (rev-vdW-DF2 was 1.0 decades off, too high in 10, and passes). The 43 full layers' densities were 27% off, which misses. On metals the outcome was right for 42 of 43 molecules that react on heating, and 18 of 27 that leave whole, which misses. Another 5 of its slowest cases hadn't ended. No rate was checked for a precursor of Mo, Ru or Hf, on a native oxide, or for any precursor on a layer. The dried SiO₂ slab isn't in its lowest form. The values here count from the slab as it was prepared, unless they say otherwise. ", "definitions": "Energies are electronic ones, in eV, with no zero-point term. A binding energy, a top and a reaction energy count from the surface and the molecule apart, and are negative where they lie lower. A reaction's top is its highest saddle, or what stands in for one, and its products may lie higher still. Its barrier is that top above the whole molecule's bound state, as it's given. No barrier was searched between that state and the gas or a path's start, so the desorption barrier is taken as the binding's size. A reaction's values are those of the site where its path was followed, and its product may lie lower at another. A table of the fastest reaction's rates takes each method's own fastest at each temperature. A star marks what is bound to the surface, and ·H a molecule or ligand that has taken up a hydrogen.", "rates": {"about": "Rates are by transition-state theory, from each named method's energies on r²SCAN+rVV10's structures, with a value for each temperature. The spread is the range of the methods' logarithms. rev-vdW-DF2 and optB88-vdW are close kin, so their agreement shows little. Gases are ideal, with their translation, rigid rotation, symmetry number and spin. Calculated vibrations are r²SCAN+rVV10's harmonic ones, of the whole molecule and of the surface's light atoms that it engages. A small imaginary one counts as real, and any under 50 cm⁻¹ is raised to that. Estimated vibrations come from a rule of ours, which turns a gas's rigid motions into soft vibrations and is fitted to calculated ones, so their prefactors are only typical ones. On 919 calculated states, most of them outside that fit, it misses the free energy's thermal part by 12% on average (about 13-fold in a rate at 280 °C), and by far more with bulky ligands, so it's shifted to match a like calculated state where there is one. Every site is taken to cover 0.2 nm², to match the calculated one, to ignore its neighbours and to trap each molecule that strikes it while it's empty. Desorption follows from that by detailed balance. “At once” marks a constant over kT/h, about 10¹³ s⁻¹, where this theory fails and no spread is given. A reaction's rate is how fast an unreacted site is converted for good, if that were its only reaction. A product can fall back until its by-product leaves, or until a further step uses it up, which is assumed to take a second. Only the time that a site spends unreacted is counted, so a rate can exceed that step's. The rate includes the wait for a molecule, so it can't exceed the collisions, and methods that all reach that limit may still differ on the barrier. Tunnelling, other conformers and a weakly bound molecule's free gliding are left out, so the spread isn't the whole error. These are single steps on an ideal face, and not rates of growth.", "celsius": [400, 500, 600], "pressures_Pa": {"precursor": 10}}, "surfaces": {"bare Si": {"is": "bare Si(100), with buckled dimers (p(2×2))", "note": "The p(2×2) buckling stands in for the real face's closely related c(4×2).", "slab's_band_edges_from_the_vacuum_eV": {"r²SCAN+rVV10": {"highest_filled": -5.35, "lowest_empty": -4.9}, "HSE06-D3(BJ)": {"highest_filled": -5.51, "lowest_empty": -4.7}}}, "dried SiO₂": {"is": "dried amorphous SiO₂, with strained, exposed Si and 1.4 free OH per nm²", "note": "This is one patch of 1.5 nm² of one glass, whose sites differ from each other and from other patches'. It has strained small rings, and hollows about 5 Å deep. Its two silanols are a vicinal pair, with no hydrogen bond. One top Si is strongly flattened, and may be unusually reactive.", "slab's_band_edges_from_the_vacuum_eV": {"r²SCAN+rVV10": {"highest_filled": -8.0, "lowest_empty": -2.2}, "HSE06-D3(BJ)": {"highest_filled": -8.93, "lowest_empty": -2.02}}}}, "precursor_on_the_clean_surfaces": {"bare Si": {"cell": "1.18 nm², 72 atoms before the gas, 2×2 k-points and 510 eV", "doubts": ["Scissions were searched for within a row of dimers. One across the trough between two rows is given only if a pose fell that way, and its top might be lower, as one molecule's was by 0.25 eV."], "whole_molecule": {"held_by": "one of its H, which bridges to the face's Si", "shortest_distances_Å": {"its H to the face's Si": 1.87}, "its_most_stretched_bond": "B–H, by 4%", "binding_energy_eV": {"r²SCAN+rVV10": -0.42, "rev-vdW-DF2": -0.39, "optB88-vdW": -0.44, "HSE06-D3(BJ)": -0.5, "spread": "0.11 eV (26%)"}, "vibrations": "calculated", "desorption": {"log10_prefactor_per_second_at_500_C": 15.0, "log10_rate_constant_per_second": {"r²SCAN+rVV10": [12.8, 13.1, "at once"], "rev-vdW-DF2": [13.0, "at once", "at once"], "optB88-vdW": [12.7, 13.0, 13.2], "HSE06-D3(BJ)": [12.3, 12.6, 12.9], "spread": [0.7, null, null]}}}, "fastest_reaction_by_r²SCAN+rVV10_at_500_C": {"equation": "B₂H₆ → B₂H₅* + H*", "doubts": ["Some of these results are doubtful; see the notes after them."], "sort": "scission of its B–H bond", "lengths_at_its_top_Å": {"B–Si, forming": 2.82}, "barrier_eV": {"r²SCAN+rVV10": 0.04, "rev-vdW-DF2": 0.05, "optB88-vdW": 0.07, "HSE06-D3(BJ)": 0.04, "spread": "0.03 eV"}, "top_eV": {"r²SCAN+rVV10": -0.38, "rev-vdW-DF2": -0.34, "optB88-vdW": -0.37, "HSE06-D3(BJ)": -0.46, "spread": "0.12 eV (32%)"}, "reaction_energy_eV": {"r²SCAN+rVV10": -1.95, "rev-vdW-DF2": -1.55, "optB88-vdW": -1.66, "HSE06-D3(BJ)": -1.91, "spread": "0.40 eV (21%)"}, "vibrations": "calculated", "log10_prefactor_per_second_at_500_C": 11.7, "notes_on_the_results": {"doubts": ["By r²SCAN+rVV10 at 500 °C its product mostly falls back, so its rate rests on the assumed further step, and would be higher if that is quicker.", "Its reaction energy is that of a lower form of the product, to which no way was calculated."]}}}, "dried SiO₂": {"cell": "1.45 nm², 95 atoms before the gas, 1×1 k-points and 540 eV", "whole_molecule": {"held_by": "no bond or hydrogen bond, going by distances", "shortest_distances_Å": {"its H to the face's H": 2.0}, "bader_charge_of_the_bound_molecule_e": 0.01, "binding_energy_eV": {"r²SCAN+rVV10": -0.38, "rev-vdW-DF2": -0.39, "optB88-vdW": -0.52, "HSE06-D3(BJ)": -0.45, "ωB97M-V": -0.41, "spread": "0.14 eV (37%)"}, "vibrations": "calculated", "desorption": {"log10_prefactor_per_second_at_500_C": 13.9, "log10_rate_constant_per_second": {"r²SCAN+rVV10": [12.3, 12.5, 12.6], "rev-vdW-DF2": [12.2, 12.5, 12.6], "optB88-vdW": [11.2, 11.6, 11.8], "HSE06-D3(BJ)": [11.8, 12.0, 12.3], "ωB97M-V": [12.0, 12.3, 12.5], "spread": [1.1, 0.9, 0.8]}}}, "fastest_reaction_by_r²SCAN+rVV10_at_500_C": {"equation": "B₂H₆ → B₂H₅* + H*, in which further bonds part too, opening one of the face's Si–O bonds", "doubts": ["Some of these results are doubtful; see the notes after them."], "sort": "scission of its B–H bond", "lengths_at_its_top_Å": {"B–H, parting": 1.26, "O–Si, parting": 1.82, "B–O, forming": 1.84, "H–Si, forming": 1.68}, "bader_charge_of_the_gas's_atoms_at_its_end_e": 0.1, "barrier_eV": {"r²SCAN+rVV10": 0.56, "rev-vdW-DF2": 0.57, "optB88-vdW": 0.64, "HSE06-D3(BJ)": 0.6, "ωB97M-V": 0.71, "spread": "0.15 eV (27%)"}, "top_eV": {"r²SCAN+rVV10": 0.17, "rev-vdW-DF2": 0.19, "optB88-vdW": 0.12, "HSE06-D3(BJ)": 0.15, "ωB97M-V": 0.3, "spread": "0.18 eV (106%)"}, "reaction_energy_eV": {"r²SCAN+rVV10": -1.64, "rev-vdW-DF2": -1.53, "optB88-vdW": -1.68, "HSE06-D3(BJ)": -1.7, "ωB97M-V": -1.63, "spread": "0.17 eV (10%)"}, "vibrations": "calculated", "log10_prefactor_per_second_at_500_C": 11.2, "notes_on_the_results": {"doubts": ["By r²SCAN+rVV10 at 500 °C its product mostly falls back, so its rate rests on the assumed further step, and would be higher if that is quicker.", "Bonds other than its own changed too, and the energies include that."]}}, "other_reactions": [{"equation": "O–H* + B₂H₆ → O–B₂H₅* + H₂", "r²SCAN+rVV10": {"top_eV": 0.69, "reaction_energy_with_the_by_product_in_the_gas_eV": -0.53}, "notes_on_the_results": {"doubts": ["Bonds other than its own changed too, and the energies include that."]}}]}}, "comparison": {"about": "These are calculated steps on ideal slabs, and no forecast of whether or where a film grows, even where the methods agree. A rule that we built on such steps called 22 of 50 published cases of selective deposition rightly (44%), where always saying “no selectivity” gets 25. What follows comes from the same states as the rates above. The precursor's uptake is how often an empty site gains it for at least a second. Where the bound molecule stays that long, every collision is assumed to count, less any that a calculated saddle before that state turns back. Otherwise it's the collisions times the chance of its likeliest reaction that leaves its central atom there. It has a range where a product can fall back or carry that atom off, or where the whole molecule, if it ignored its neighbours, would fill most sites but leaves within a second, as the further step that uses that state up takes a second or no time. Where r²SCAN+rVV10 has a by-product leave within that second, its calculated exit is the further step, and gives no range.", "log10_of_the_precursor's_uptake_on_bare Si_over_that_on_dried SiO₂": {"r²SCAN+rVV10": [3.9, "1.3 to 5.6", "-0.4 to 5.9"], "rev-vdW-DF2": ["0.5 to 5.0", "-1.2 to 6.1", "-2.6 to 5.8"], "optB88-vdW": ["1.5 to 4.2", "-1.0 to 5.3", "-2.3 to 5.4"], "HSE06-D3(BJ)": ["3.3 to 4.7", "0.8 to 5.7", "-0.7 to 6.4"], "spread": [3.4, 2.5, 2.2]}, "at_500_C": "By r²SCAN+rVV10, on bare Si the precursor is taken up by reacting (B₂H₆ → B₂H₅* + H*), at about 10^1 s⁻¹, or at about 10^3 s⁻¹ if that product, which can fall back, is used up at once. On bare Si that reaction may have an easier way than the one that is given, so the rate may be too low. On dried SiO₂ the precursor is taken up by reacting (B₂H₆ → B₂H₅* + H*, in which further bonds part too, opening one of the face's Si–O bonds), at about 10^-3 s⁻¹, or at about 10^0 s⁻¹ if that product, which can fall back, is used up at once. Its calculated uptake is at least tenfold faster on bare Si by r²SCAN+rVV10, but left undecided between the two by rev-vdW-DF2, optB88-vdW and HSE06-D3(BJ)."}}